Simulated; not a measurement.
{"formula": "BaSn2O3", "space_group": "C2", "property": "large polarons", "method": {"name": "r²SCAN, by Fröhlich's model and Feynman's solution of it, from the band masses, the Born charges and the vibrations at Γ", "program": "dft", "known_error": "In our tests on six simple semiconductors and halides, the electrons' coupling lay within 20% of the value that follows from measurements in five (listed by Devreese, arXiv:cond-mat/0004497) and was half of it in CuCl (whose measured phonon we took from memory), and holes, edges of d or f bands and compounds of Pb, Bi or Po weren't tested."}, "notes": ["Spin–orbit coupling is left out. Where an edge is made of the levels of Sn, other than s levels, it can change that carrier's mass severalfold, and the other values change with the mass.", "Masses are in electron masses, at the polar phonons' energy from each band edge, and α is the Fröhlich coupling. The model leaves out short-range forces, which can trap a carrier whatever its α.", "Here k is in the reciprocal vectors of the cell that is given.", "The remaining notes are on the crystal's structure and ground state.", "The gap in r²SCAN is typically 20 to 30% too narrow, by our tests."], "caution": "The crystal's structure or ground state is in some doubt; see the notes after the results.", "structure": {"cell": {"a": 10.731, "b": 5.851, "c": 8.148, "beta": 92.01}, "sites": [["Ba", "2a", 0, 0, 0], ["Ba", "2b", 0, -0.0066, 0.5], ["Sn", "4c", 0.1772, 0.5013, 0.7225], ["Sn", "4c", 0.1781, 0.4699, 0.1982], ["O", "4c", 0.1396, 0.8496, 0.7587], ["O", "4c", 0.1401, 0.1289, 0.2627], ["O", "4c", 0.163, 0.3767, 0.9549]], "relaxed_in": "r²SCAN", "starting_structure": "a calculated one from the Open Quantum Materials Database"}, "values": {"electron_frohlich_coupling": 2.78, "electron_polaron_binding_meV": 91, "electron_polaron_mass_m_e": 1.7, "hole_frohlich_coupling": 4.91, "hole_polaron_binding_meV": 171, "hole_polaron_mass_m_e": null, "mean_longitudinal_polar_phonon_meV": 32}, "ground_state": {"method": "r²SCAN", "program": "dft", "energy_above_hull_meV_per_atom": 92, "magnetic_order": "none"}, "notes_on_the_results": {"notes": ["ε∞ is 4.98 and ε₀ is 13.2, and 1/ε∞ − 1/ε₀, as a mean over directions, is 0.123. The longitudinal polar modes that screen most lie between 7 and 82 meV. One mean stands for them only roughly.", "Electrons, at a point near k = (0.74, 0.39, −0.02): the conductivity mass is 0.90, and α uses ⟨√m⟩² = 0.95. Summed over the polar modes, α is 2.78, and with a mean phonon of 31 meV the length √(ħ/2mω) is 11.3 Å. The polaron is bound by 90.8 meV, and its mass is 1.7. By direction and band, the masses run from about 0.56 to 2.4 or more, so one mass stands for them only roughly.", "Holes, at a point near k = (0.33, 0.01, −0.06): the conductivity mass is 3.0, and α uses ⟨√m⟩² = 3.1. Summed over the polar modes, α is 4.91, and with a mean phonon of 32 meV the length √(ħ/2mω) is 6.2 Å. The polaron is bound by 171 meV, and its mass is 15. With the band's anisotropy, the coupling adds to the polaron's mass, to first order, as α = 5.81 would in a round band. By direction and band, the masses run from about 1.5 to 11 or more, so one mass stands for them only roughly. The polaron's mass counts as no value, since at so strong a coupling it rises steeply with any error in α, and the carrier may trap itself.", "Each band within 0.12 eV of an edge is calculated out to 0.4 Å⁻¹ from it, and interpolated smoothly between the calculated directions. The conductivity mass is from the carriers' mean squared speed in those bands, by Boltzmann's weights. Their kT is set to two fifths of the phonons' energy, so that a parabolic band's current would be carried at that energy.", "For the coupling and the range of masses, a band is taken as a parabola in each direction, which understates α and the polaron's mass where it flattens further out. Where it doesn't reach the phonons' energy, the parabola is fitted where it comes nearest to that, and is rough. In the coupling, a split-off band counts by its Boltzmann factor at 300 K, or is left out if it's over 0.04 eV away and flat in some direction. A polaron's mass is the conductivity mass times the factor that Feynman's whole solution gives for the ellipsoid that best fits its band.", "The remaining notes are on the crystal's structure and ground state.", "Another structure of this formula, one from OQMD in space group C2/c, lies 8 meV per atom below the crystal."]}, "run_times": {"this_property": ["r²SCAN DFPT Γ-point phonons, permittivity and Born charges with their ground state (12 atoms, 64 k-points, further k-points of its own for the field's response): 65 s on 16 vCPUs (AMD EPYC).", "r²SCAN DFPT Γ-point phonons with their ground state (12 atoms, 240 k-points): 87 s on 16 vCPUs (AMD EPYC).", "r²SCAN single point with band energies, 2 runs (12 atoms, 36 k-points, bands at 393 k-points): 28 to 31 s each on 16 vCPUs (AMD EPYC).", "r²SCAN single point with band energies, 2 runs (12 atoms, 36 k-points, bands at 1 k-point): 10 to 13 s each on 4 vCPUs (AMD EPYC).", "Together these used 58 vCPU-minutes."]}}